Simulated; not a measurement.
{"step": "NH* + O* → OH* + N*", "face": "Al₃Sc(111)", "about": "Part of a network of reactions for the thermal atomic layer deposition of Al3Sc on itself. The slab was cut from the crystal at rev-vdW-DF2's lattice (a = 4.094 Å), and is 7.3 Å thick, with its lowest 50% of atoms held and Al and Sc outermost. In rev-vdW-DF2 it had the lowest surface energy of 9 endings of 5 low-index faces that aren't polar, each in its smallest cell, at chemical potentials midway between those of the film's equilibria with its two neighbouring solids. In rev-vdW-DF2's tests of this slab with Cl, CO and an adatom, a finer k-mesh than the energies' moved an energy of adsorption by up to 0.03 eV (2.3%), a wider cell (where the site was the same) by 0.04 eV (2.8%), and more held layers by 0.11 eV (7.6%), where the percentages are of those energies' mean size.", "method": "Plane-wave PAW DFT in our DFT code. rev-vdW-DF2 made the structures and vibrations, from starts that learned potentials proposed, and r²SCAN+rVV10, optB88-vdW and RPBE are single points on those structures. optB88-vdW is close kin to rev-vdW-DF2, so their agreement shows little, and RPBE has no dispersion, so it binds large fragments too weakly. A star marks what is adsorbed. Each fragment is alone in its cell on a clean face, where a film that grows is crowded and rough. Energies are electronic, with no zero-point energy unless they say so. The slab is Al48Sc16, with its lowest 32 atoms held, in a cell of 1.16 nm² by 22.5 Å, with a dipole correction. Its k-mesh is 2×2 shifted for structures and 3×3 shifted for energies, which are extrapolated from a Gaussian smearing of 0.2 eV. Each energy had a search for lower electronic states. rev-vdW-DF2's also tested for a magnet, and the other methods have spin only where it found one. Wavenumbers are with the slab held still, so by the reduced mass the stretch of a bond to one of its atoms is too low, by up to about half where that atom is much the lighter. Reactants and products are each at their lowest found, and apart, from runs that aren't among those timed here. Atoms count as bonded within 1.22 times the sum of their covalent radii plus 0.1 Å, and hollows of different stacking aren't told apart.", "search": "The learned potential PET-MAD began 18 scans and 40 guesses with the bonds half made, and refined the lowest, which it also tried at 24 other places. Another learned potential climbed from 32 copies of the lowest tops. DFT tried 4 of the lowest paths, and a lower one may exist. Moves between sites and conformers are taken to be faster than the step. One calculator jumped between all these structures, which is the likely cause of any warning on its trajectory's energy.", "known_errors": ["Against 15 barriers of small molecules on Ru, Rh, Ir and NiAl, derived from measurements (three are those of functionals that match molecular beams, one of them RPBE), the mean absolute error was 0.41 eV (46% of the mean size) in rev-vdW-DF2, 0.50 (55%) in r²SCAN+rVV10, 0.35 (39%) in optB88-vdW and 0.16 (18%) in RPBE. On average rev-vdW-DF2 put the 7 from the gas 0.56 eV (77%) too low, the 5 splittings on the surface 0.29 eV (31%) too low and the 3 recombinations 0.28 eV (22%) too high. In rev-vdW-DF2, 29 differences between them of over 0.2 eV (0.87 on average) were 58% off, and 86% had the right sign. So rev-vdW-DF2 missed our pass mark (0.2 eV and 25%, with differences under 50% off and 85% right in sign). RPBE met it. Trends between faces are barely tested. No measured case had a halogen, a precursor or a large ligand, or was on Mo or a silicide.", "A random 162 steps were searched again on PET-MAD alone, about three times as hard and from another seed. In rev-vdW-DF2 its top was over 0.1 eV lower (about 14% of a typical barrier) in 24, and that much higher in 11. Only 10 of the lower ones were converged saddles that lead to the products, and those were at most 0.5 eV lower.", "As a test of the program alone, VASP made r²SCAN+rVV10 single points on the same structures for 1099 steps of smaller fragments without spin. Its barriers differed from our DFT code's by a mean 0.004 eV (0.6% of their mean size), and by at most 0.03."], "outcome": "The top is a saddle that was converged on DFT's forces, with a negative curvature along its mode. DFT relaxations from its two sides gave the structures before and after it. Those could stop at 0.05 eV/Å, so either may be a shelf and no true minimum.", "top_above_the_reactants_eV": {"rev-vdW-DF2": 1.67, "r²SCAN+rVV10": 1.72, "optB88-vdW": 1.71, "RPBE": 1.71, "range": "0.05 eV, 3% of their mean size (0.05 eV without RPBE)"}, "reaction_energy_eV": {"rev-vdW-DF2": 1.52, "r²SCAN+rVV10": 1.64, "optB88-vdW": 1.53, "RPBE": 1.53, "range": "0.12 eV, 8% of their mean size (0.12 eV without RPBE)", "signs": "agree"}, "rates": {"about": "By transition-state theory, at kT/h over the highest in free energy of the top and the two sides, with no tunnelling, diffusion or count of equivalent paths. Where two fragments meet, a constant is per site, and is to be multiplied by both coverages. The adsorbate's atoms vibrate harmonically on a rigid slab, with imaginary modes and those under 50 cm⁻¹ raised to that, which understates the entropy of what is loosely bound.", "°C": [200, 300, 400], "forward": {"rev-vdW-DF2_zero_point_change_to_the_top_eV": -0.12, "rev-vdW-DF2_prefactor_over_the_top_at_300_°C_per_s": "9.3e+12", "log10_rate_constant_per_s": {"rev-vdW-DF2": [-3.6, -0.7, 1.3], "r²SCAN+rVV10": [-4.2, -1.1, 1.0], "optB88-vdW": [-4.1, -1.1, 1.0], "RPBE": [-4.0, -1.0, 1.1], "range": [0.6, 0.4, 0.3], "range_without_RPBE": [0.6, 0.4, 0.3]}}, "backward": {"rev-vdW-DF2_zero_point_change_to_the_top_eV": -0.11, "rev-vdW-DF2_prefactor_over_the_top_at_300_°C_per_s": "4.6e+12", "log10_rate_constant_per_s": {"rev-vdW-DF2": [12.3, 12.3, 12.4], "r²SCAN+rVV10": [13.0, 12.9, 12.9], "optB88-vdW": [11.9, 12.0, 12.1], "RPBE": [12.0, 12.1, 12.2], "range": [1.1, 0.9, 0.8], "range_without_RPBE": [1.1, 0.9, 0.8]}}}, "in_rev-vdW-DF2": {"apart": {"NH*": "N to 2 Al and 1 Sc", "O*": "O to 2 Al and 1 Sc", "N*": "N to 2 Al and 1 Sc", "OH*": "O to 2 Al and 1 Sc"}, "along_the_path": {"before": {"eV_against_the_top_on_the_structures_mesh": -1.55, "parting_N1–H2_Å": 1.03, "forming_H2–O3_Å": 3.02, "bonded": "N to 2 Al and 1 Sc; O to 2 Al and 1 Sc"}, "top": {"eV_against_the_top_on_the_structures_mesh": 0.0, "parting_N1–H2_Å": 1.39, "forming_H2–O3_Å": 1.19, "bonded": "N to 2 Al and 1 Sc; O to 1 Al and 1 Sc"}, "after": {"eV_against_the_top_on_the_structures_mesh": -0.19, "parting_N1–H2_Å": 2.28, "forming_H2–O3_Å": 0.98, "bonded": "N to 2 Al and 1 Sc; O to 1 Al and 1 Sc"}}, "at_the_top": {"bonds_to_the_slab_Å": {"N1–Al(s)": [1.86, 1.87], "N1–Sc(s)": [2.11], "O3–Al(s)": [1.82], "O3–Sc(s)": [2.06]}, "own_bonds_Å": {"H2–O3": 1.19}, "bader_charge_e": -2.98, "bader_charges_e": {"N1": -2.05, "H2": 0.53, "O3": -1.46}, "work_function_eV": {"clean": 4.43, "with_it": 4.47}, "d_band_centre_of_the_bonded_atoms_when_clean_eV": 1.95, "largest_move_of_a_slab_atom_Å": 0.49, "wavenumbers_cm-1": "1159i 243 294 403 472 609 691 1269 1372", "structure_Å": "N1 0.00 0.00 0.57; H2 -1.27 0.20 1.10; O3 -2.45 0.29 1.09; Sc(s) 1.81 -0.87 -0.10; Al(s) -0.92 -1.41 -0.21; Al(s) 0.48 1.73 0.08; Sc(s) -3.77 -0.85 0.00; Al(s) -2.54 1.80 0.07"}}, "run_times": ["a search for a fragment's poses with the learned potential PET-MAD (66 atoms): 85 s on 16 vCPUs (AMD EPYC).", "a search for a step's saddles with the learned potential PET-MAD (67 atoms): 649 s on 16 vCPUs (AMD EPYC).", "rev-vdW-DF2 search for a saddle and its ends in our DFT code, with the learned potential PET-MAD choosing the steps, 2 runs (67 atoms): 342 to 434 s each on 16 vCPUs (Intel Xeon).", "rev-vdW-DF2 relaxation of a slab in our DFT code (64 atoms): 17 s on 16 vCPUs (AMD EPYC).", "rev-vdW-DF2 single point on a slab in our DFT code, with a search for lower electronic states, 3 runs (64 to 67 atoms): 12 to 574 s each on 16 vCPUs (AMD EPYC, Intel Xeon).", "r²SCAN+rVV10 single point on a slab in our DFT code, with a search for lower electronic states, 2 runs (64 to 67 atoms): 69 to 81 s each on 16 vCPUs (AMD EPYC, Intel Xeon).", "optB88-vdW single point on a slab in our DFT code, with a search for lower electronic states, 2 runs (64 to 67 atoms): 28 to 29 s each on 16 vCPUs (AMD EPYC).", "RPBE single point on a slab in our DFT code, with a search for lower electronic states, 2 runs (64 to 67 atoms): 24 to 25 s each on 16 vCPUs (AMD EPYC).", "searches for saddles and their ends with a learned potential, and not DFT (67 atoms): 11 s on one shared H100.", "rev-vdW-DF2 force constants of an adsorbate by finite differences in our DFT code (67 atoms): 1,053 s on 16 vCPUs (Intel Xeon)."]}